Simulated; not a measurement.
{"formula": "CaPd4AlSn2", "space_group": "R-3m", "property": "electric field gradients and quadrupole couplings", "method": {"name": "r²SCAN", "program": "our DFT code", "known_error": "In our tests on 74 crystals, 83 quadrupole couplings of various elements lay typically 10% from the measured ones, and within 25% four times in five, though small ones can be far off."}, "notes": ["The gradients are for atoms at rest. Vzz is the tensor's principal value of largest size. A coupling is the size of eQVzz/h, for the isotope's tabulated quadrupole moment Q (Stone, IAEA, INDC(NDS)-0833, 2021). A site's number counts its element's sites in the structure's order.", "Spin–orbit coupling is left out, which can move the gradients at and beside Sn. In our tests it moved some heavy elements' by next to nothing, and Bi's in Bi₂Se₃ by over half."], "caution": "Some of these results are doubtful; see the notes after them.", "values": {"sites": {"Ca": {"Vzz_1e21_V_per_m2": -0.61, "asymmetry": 0.0, "isotope": "43Ca", "quadrupole_coupling_size_MHz": 0.606, "highest_NQR_line_MHz": 0.13}, "Pd1": {"Vzz_1e21_V_per_m2": 1.03, "asymmetry": 0.0, "isotope": "105Pd", "quadrupole_coupling_size_MHz": 16.4, "highest_NQR_line_MHz": 4.93}, "Pd2": {"Vzz_1e21_V_per_m2": 6.88, "asymmetry": 0.0, "isotope": "105Pd", "quadrupole_coupling_size_MHz": 110, "highest_NQR_line_MHz": 33.0}, "Al": {"Vzz_1e21_V_per_m2": -1.16, "asymmetry": 0.0, "Vzz_axis": "along c (towards a neighbouring Pd)", "isotope": "27Al", "quadrupole_coupling_size_MHz": 4.1, "highest_NQR_line_MHz": 1.23}, "Sn": {"Vzz_1e21_V_per_m2": 8.66, "asymmetry": 0.0}}}, "structure": {"cell": {"a": 4.518, "c": 25.412}, "sites": [["Ca", "3a", 0, 0, 0], ["Pd", "6c", 0, 0, 0.1377], ["Pd", "6c", 0, 0, 0.4037], ["Al", "3b", 0, 0, 0.5], ["Sn", "6c", 0, 0, 0.2474]], "relaxed_in": "r²SCAN", "starting_structure": "a calculated one from the Alexandria database"}, "ground_state": {"method": "r²SCAN", "program": "our DFT code", "energy_above_hull_meV_per_atom": 66, "magnetic_order": "none"}, "notes_on_the_results": {"notes": ["By Löwdin's projections, Al's p orbital along the axis of Vzz holds 0.69 electrons, and the two across it 0.73 each on average. These counts move charge from anions to cations, so they compare only between sites with like neighbours, and to about 0.03 electron. In our tests an imbalance of under 0.2 electron followed the gradient poorly.", "The gradient at Pd1 and Pd2 is what is left of large parts that cancel. In our repeats of gradients over 0.3 × 10²¹ V/m² that passed our other checks, our DFT code's and VASP's sizes differed by over a quarter at 3 of 36 sites of Pd and 12 of 55 of Pt.", "At Ca, Pd1, Pd2 and Sn, a coarser mesh of k-points may change the gradient by up to a quarter, or by 0.04 × 10²¹ V/m² where it is small."]}, "run_times": {"this_property": ["Our DFT code, r²SCAN single point with electric field gradients, 2 runs (8 atoms): 9 s (1,372 k-points) and 15 s (2,916 k-points) on 16 vCPUs (Intel Xeon).", "Our DFT code, r²SCAN single point (8 atoms, 722 k-points): 31 s on 4 vCPUs (AMD EPYC).", "Together these used 8.5 vCPU-minutes."]}}